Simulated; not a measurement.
{"formula": "Ba8Mg", "space_group": "I4/mmm", "property": "magnetic moments under pressure", "method": {"name": "r²SCAN, from cells of slightly less and more volume with the shape and atoms relaxed, at 0 K", "program": "dft", "known_error": "In our tests of r²SCAN on three strongly magnetic metals, the net moment's fall with pressure was within 12% of the measured one in two of them, but three times too small in YFe₂, and in 29 crystals whose d ln m/d ln V was 1 or more, another meta-GGA found no magnetic order in half, and typically differed by a factor of two in the rest."}, "caution": "Some of these results are doubtful; see the notes after them.", "structure": {"cell": {"a": 15.049, "c": 4.843}, "sites": [["Ba", "8h", 0.3509, 0.3509, 0], ["Ba", "8i", 0.3333, 0, 0], ["Mg", "2a", 0, 0, 0]], "relaxed_in": "r²SCAN", "starting_structure": "a calculated one from the Alexandria database"}, "values": {"log_moment_slope_with_log_volume": 0.8, "hydrostatic_bulk_modulus_GPa": 8.7}, "ground_state": {"method": "r²SCAN", "program": "dft", "energy_above_hull_meV_per_atom": 23, "magnetic_order": "ferromagnetic", "kind_of_order_is_decided_in_this_method": false}, "notes_on_the_results": {"notes": ["With 2% less and more volume (steps of 0.02 in ln V), and the shape and atoms relaxed, in the same magnetic order, the pressure changes by +0.18 and −0.17 GPa, which is a bulk modulus of 8.7 GPa. Each 1% of volume changes a by 0.39% and c by 0.22%.", "The integral of the spin density's size, which is 0.55 μB per atom, changes by −1.63% when squeezed and by +1.56% when stretched, so d ln m/d ln V is 0.80. The net moment changes by +0.040 and −0.044 μB per formula unit.", "Its elastic constants didn't settle whether the structure is mechanically stable, and these results are for it with its symmetry kept.", "The remaining notes are on the crystal's structure and ground state.", "The magnetic order is undecided, since a rougher run with opposed spins, which are slight within the atomic spheres, ended near or below parallel spins and wasn't followed up. DFT often gives a metal weak moments that the real one lacks, so this one's may not be real.", "In its magnetic order, a distortion strains the crystal by up to 2.9% and shifts atoms by up to 0.06 Å, which is averaged out in the structure that is given."]}, "run_times": {"this_property": ["r²SCAN relaxation in a fixed cell, 8 runs (9 atoms, 160 k-points, spin-polarised): from 89 s (1 step) to 4.0 min (4 steps) on 16 vCPUs (Intel Xeon), summing to 23 min."]}}